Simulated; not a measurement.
{"formula": "AuTe2S", "space_group": "P-1", "property": "one free layer's structure and bands, and the energy to peel it off the crystal", "method": {"name": "r²SCAN+rVV10", "program": "dft", "known_error": "In our tests its exfoliation energies lay within the wide scatter of measurements for three crystals and 35% under the one measurement for a fourth, and of gapless layers only graphene has been compared, whose work function it put 0.3 eV too low."}, "notes": ["Energies are for each Å² that the layer has in the crystal.", "The layer's values leave out spin–orbit coupling.", "The shortest contact between the crystal's layers is Te–S.", "The layer was relaxed with about 14 Å of vacuum between its images, keeping its symmetry, and wasn't tested for distortions or unstable vibrations.", "The space group and the ground state are the bulk crystal's, as are the sizes of the errors in the later notes, though their warnings about the method hold for the layer too."], "caution": "Some of these results are doubtful; see the notes after them.", "structure": {"free_layer": {"layer_group_in_its_standard_setting": "p-1", "cell": {"a": 4.108, "b": 6.448, "gamma": 107.52}, "columns": ["element", "x", "y", "height_Å"], "atoms": [["Au", 0.9018, 0.7803, -0.645], ["Au", 0.0982, 0.2197, 0.645], ["Te", 0.3925, 0.8184, -2.491], ["Te", 0.5902, 0.2934, -1.192], ["Te", 0.4098, 0.7066, 1.192], ["Te", 0.6075, 0.1817, 2.491], ["S", 0.322, 0.4335, -3.06], ["S", 0.678, 0.5665, 3.06]], "relaxed_in": "r²SCAN+rVV10"}, "bulk_crystal": {"cell": {"a": 4.105, "b": 6.654, "c": 8.613, "alpha": 106.85, "beta": 95.83, "gamma": 105.03}, "sites": [["Au", "2i", 0.1124, 0.2566, 0.0733], ["Te", "2i", 0.2982, 0.6941, 0.7063], ["Te", "2i", 0.516, 0.2215, 0.85], ["S", "2i", 0.1836, 0.2847, 0.6143]], "relaxed_in": "r²SCAN+rVV10", "starting_structure": "a calculated one from the Alexandria database"}}, "values": {"exfoliation_energy_meV_per_Å2": null, "layer_band_gap_eV": null, "layer_spacing_in_the_crystal_Å": 8.09, "shortest_contact_between_layers_Å": 3.29}, "ground_state": {"method": "r²SCAN+rVV10", "program": "dft", "energy_above_hull_meV_per_atom": 121, "magnetic_order": "none"}, "notes_on_the_results": {"notes": ["The state of the free layer is in doubt, since its cell was still changing at our limit on its steps. So the relaxed layer's figures are unreliable, and none is given as a value. Its structure is given as its runs left it.", "The layer's bands overlap only slightly, and the method makes gaps too narrow, so the real layer may have one."]}, "run_times": {"this_property": ["r²SCAN+rVV10 single point, 20 runs (8 atoms): from 11 s (126 k-points, cell with vacuum) to 39 s (1,134 k-points) on 16 vCPUs (AMD EPYC), summing to 10 min.", "r²SCAN+rVV10 relaxation in a fixed cell, 12 runs (8 atoms, 126 k-points, cell with vacuum): from 16 s (4 steps) to 31 s (7 steps) on 16 vCPUs (AMD EPYC), summing to 4.9 min.", "r²SCAN+rVV10 single point with band energies, 3 runs (8 atoms, 126 k-points, cell with vacuum): from 15 s (bands at 74 k-points) to 21 s (bands at 271 k-points) on 16 vCPUs (AMD EPYC), summing to 53 s.", "Together these used 4.3 vCPU-hours."]}}